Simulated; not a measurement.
{"formula": "Y8CS3", "space_group": "R-3m", "property": "magnetic ground state among collinear orders", "method": {"name": "r²SCAN+rVV10", "program": "dft", "known_error": "On metals with no moment on V to Ni or in an f shell in our tests, it told rightly whether a magnet has a net moment or is an antiferromagnet in 4 of 7, gave moments to 7 of 18 that have no magnetic order, and made weak magnets' moments several times too large. Its competing phases and elements may have used any of our builds. Put on one zero, their energies agreed within 0.13 meV per atom in nine of ten, but about one magnetic run in fifty ended in another state."}, "notes": ["The moments are spins alone, and a site's is that within a sphere whose radius is about 0.4 of its atom's shortest bond.", "A label such as Y1 counts that element's sites, in the structure's order."], "caution": "Some of these results are doubtful; see the notes after them.", "values": {"magnetic_order": "antiferromagnetic", "kind_of_order_is_decided_in_this_method": true, "net_moment_μB_per_formula_unit": 0.0, "site_moments_μB": {"Y1": [0.1, -0.1], "Y2": [0.07, -0.07]}, "list_of_orders": [{"order": "the ground state's order", "energy_meV_per_magnetic_atom": -15.6}, {"order": "no moments", "energy_meV_per_magnetic_atom": 0}]}, "structure": {"cell": {"a": 7.559, "c": 18.341}, "sites": [["Y", "6c", 0, 0, 0.2478], ["Y", "18h", 0.1529, 0.8471, 0.0814], ["C", "3a", 0, 0, 0], ["S", "9e", 0.5, 0, 0]], "relaxed_in": "r²SCAN+rVV10", "starting_structure": "a calculated one from the Alexandria database"}, "ground_state": {"method": "r²SCAN+rVV10", "program": "dft", "energy_above_hull_meV_per_atom": 56}, "notes_on_the_results": {"notes": ["By their coarse meshes of k-points, the list's energies can be several meV off.", "Spins are parallel out to 3.47 Å, and opposed in all of the Y2–Y2 pairs at 3.59 Å and in all of the Y1–Y2 pairs at 3.65 Å. The spins form alternating (001) layers, 3.1 Å apart. The pairs that S bridges at over 140° are Y–S–Y at 5.37 Å (180°) and 5.45 Å (180°), all opposed. Only some starts reach its moments, and DFT often gives such a metal moments that the real one lacks, so this one's may not be real.", "This is the lowest state found from eight collinear starts. The list's distances and energies, per Y, are from rougher runs with fewer k-points, on the structure relaxed from parallel spins. With the two compared states relaxed and with the full k-points, this state lies 16.6 meV per Y below the state without moments."]}}